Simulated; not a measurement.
{"formula": "LaMg3Bi3", "space_group": "R-3", "property": "Seebeck coefficient against doping and temperature", "of": {"carriers": "holes"}, "method": {"name": "Boltzmann equation at a constant relaxation time, on r²SCAN's bands with spin–orbit coupling and without rVV10", "program": "The DFT code and BoltzTraP2 26.3.1", "known_error": "In our tests on 18 doped crystals with gaps under 1 eV in r²SCAN, it missed 76 measured coefficients by 24 μV/K in the median, and nine in ten by under 100."}, "notes": ["BoltzTraP2 interpolated the bands from 395 k-points that symmetry leaves distinct, and misses further points near the edges by about 2 meV.", "The undoped values hang on the gap, and the coefficient above all on the assumption that electrons and holes have the same relaxation time. At 300 K they hold only for a perfect crystal, since a real one's defects can outnumber so few carriers. At 300 K the coefficient can be tens of μV/K off, since the sums count no state over 18 kT from the Fermi level.", "Each mass is that of one parabolic band with as many holes and the same conductivity or Seebeck coefficient. Those are of the holes alone, and count the undoped crystal's own among them.", "The values without an axis are for grains of all orientations side by side.", "While one sign of carrier conducts, the coefficient depends on how the relaxation time changes with energy, and not on its length. The second set of values has scattering in proportion to the density of states, which in doped crystals missed measurements by more, nearly always falling short, and sometimes had the wrong sign.", "The highest power factor is sought among the dopings of 10¹⁷ to 10²¹ per cm³ that give the coefficient the carriers' own sign, and leave the Fermi level within 0.5 eV of the gap.", "Doping only moves the Fermi level in the static crystal's bands, which is crude at 10²¹ per cm³. Phonon drag and polarons are left out, and whether the crystal can be so doped or so heated isn't calculated.", "The remaining notes are on the crystal's structure and ground state.", "Without spin–orbit coupling, the gap in r²SCAN+rVV10 of a compound of Pb, Bi or Po can be far wider than the real one, as it is in PbTe and Bi₂Te₃.", "With spin–orbit coupling a gap in r²SCAN+rVV10 is usually too narrow, so it needn't be nearer the real one than the gap without."], "caution": "Some of these results are doubtful; see the notes after them.", "structure": {"cell": {"a": 8.25, "c": 22.95}, "sites": [["La", "6c", 0, 0, 0.1663], ["Mg", "18f", 0.0022, 0.3343, 0.6235], ["Bi", "18f", 0.0014, 0.3319, 0.42]], "relaxed_in": "r²SCAN+rVV10", "starting_structure": "a guess, made by putting other elements into another crystal's structure, and relaxing or resizing it with learned potentials"}, "values": {"net_doping_per_cm3": [1e+18, 1e+19, 1e+20, 1e+21], "seebeck_coefficient_microvolt_per_K": {"300 K": [437, 243, 82, 22], "600 K": [342, 323, 145, 43], "900 K": [116, 246, 190, 60]}, "seebeck_coefficient_with_scattering_by_density_of_states_microvolt_per_K": {"300 K": [392, 203, 53, -1], "600 K": [433, 279, 101, -1], "900 K": [306, 286, 137, 3]}, "seebeck_coefficient_by_axis_microvolt_per_K": {"a": {"300 K": [450, 254, 87, 22], "600 K": [257, 330, 151, 42], "900 K": [10, 193, 194, 59]}, "c": {"300 K": [423, 230, 76, 23], "600 K": [476, 315, 138, 44], "900 K": [364, 336, 185, 63]}}, "conductivity_over_relaxation_time_1e18_per_ohm_m_s": {"300 K": [0.068, 0.68, 6.6, 46], "600 K": [0.1, 0.66, 6.3, 45], "900 K": [0.65, 0.93, 5.9, 42]}, "conductivity_over_relaxation_time_by_axis_1e18_per_ohm_m_s": {"a": {"300 K": [0.053, 0.54, 5.8, 43], "600 K": [0.092, 0.56, 5.6, 42], "900 K": [0.68, 0.88, 5.4, 39]}, "c": {"300 K": [0.099, 0.96, 8.2, 52], "600 K": [0.12, 0.85, 7.7, 51], "900 K": [0.58, 1.0, 7.1, 48]}}, "undoped_seebeck_coefficient_microvolt_per_K": {"300 K": 136, "600 K": 106, "900 K": 93}, "undoped_seebeck_coefficient_with_scattering_by_density_of_states_microvolt_per_K": {"300 K": 850, "600 K": 445, "900 K": 306}, "undoped_seebeck_coefficient_by_axis_microvolt_per_K": {"a": {"300 K": -207, "600 K": -59, "900 K": -18}, "c": {"300 K": 926, "600 K": 504, "900 K": 365}}, "undoped_conductivity_over_relaxation_time_1e18_per_ohm_m_s": {"300 K": 0.00015, "600 K": 0.069, "900 K": 0.63}, "undoped_conductivity_over_relaxation_time_by_axis_1e18_per_ohm_m_s": {"a": {"300 K": 0.00015, "600 K": 0.073, "900 K": 0.67}, "c": {"300 K": 0.00013, "600 K": 0.06, "900 K": 0.55}}, "undoped_carriers_of_each_sign_per_cm3": {"300 K": 1300000000000000.0, "600 K": 6.8e+17, "900 K": 6.9e+18}, "fermi_level_below_the_valence_band_top_eV": {"300 K": [-0.07, 0.0, 0.12, 0.47], "600 K": [-0.17, -0.06, 0.1, 0.46], "900 K": [-0.17, -0.12, 0.06, 0.44]}, "conductivity_mass_in_electron_masses": {"300 K": [0.41, 0.41, 0.43, 0.61], "600 K": [0.43, 0.43, 0.45, 0.63], "900 K": [0.46, 0.46, 0.48, 0.67]}, "seebeck_mass_in_electron_masses": {"300 K": [0.64, 0.64, 0.62, 0.75], "600 K": [0.63, 0.63, 0.63, 0.72], "900 K": [0.64, 0.64, 0.64, 0.68]}, "highest_power_factor_over_relaxation_time_1e10_W_per_m_K2_s": {"300 K": 5.1, "600 K": 13, "900 K": 23}, "doping_at_that_power_factor_per_cm3": {"300 K": 4e+19, "600 K": 1e+20, "900 K": 2e+20}, "seebeck_coefficient_at_that_power_factor_microvolt_per_K": {"300 K": 140, "600 K": 140, "900 K": 138}, "gap_of_these_bands_eV": 0.54}, "ground_state": {"method": "r²SCAN+rVV10", "program": "dft", "energy_above_hull_meV_per_atom": 0, "magnetic_order": "none"}, "notes_on_the_results": {"notes": ["The undoped crystal's own electrons and holes change the coefficient by 10 μV/K or more up to 10¹⁸ per cm³ at 600 K and up to 10¹⁹ at 900 K, and the second set's often at heavier doping and lower temperature too. Those values hang on the gap, and on giving electrons and holes the same relaxation time. r²SCAN usually makes a gap too narrow. HSE06 gives these bands a gap of 0.48 eV.", "The bands have a gap of 0.54 eV, against a gap of 1.02 eV without spin–orbit coupling. r²SCAN puts empty f bands too low and filled ones too high, so these results would be unreliable if the narrow f bands of La lay near a band edge, which this calculation doesn't tell.", "Within 0.3 eV of their top, the valence bands have maxima at Γ (one valley, shared by 2 bands)."]}, "run_times": {"this_property": ["r²SCAN single point, 2 runs (14 atoms): 7 s (25 k-points) and 18 s (98 k-points) on 4 vCPUs (AMD EPYC).", "r²SCAN single point with band energies, 2 runs (14 atoms, 25 k-points): 8 s (bands at 32 k-points) and 15 s (bands at 44 k-points) on 16 vCPUs (AMD EPYC).", "r²SCAN single point with band energies (14 atoms, 25 k-points, bands at 15 k-points): 11 s on 4 vCPUs (AMD EPYC).", "r²SCAN+SOC single point with band energies, 5 runs (14 atoms, 25 k-points): from 34 s (bands at 17 k-points) to 1.9 min (bands at 133 k-points) on 16 vCPUs, summing to 6.0 min.", "BoltzTraP2, band interpolation and Boltzmann transport (14 atoms, 17 bands, 395 irreducible k-points): 13 s on 4 vCPUs (Intel Xeon).", "BoltzTraP2, band interpolation and search for valleys (14 atoms, 17 bands, 395 irreducible k-points): 8 s on 4 vCPUs (Intel Xeon).", "Together these used 1.8 vCPU-hours."]}}